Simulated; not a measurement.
{"film": "amorphous SiO₂ of low density", "guest": "Re", "method": "Plane-wave PAW DFT in our DFT code, at Γ, in fixed periodic cells with one added atom of the guest. Many starts were proposed by a learned potential, and r²SCAN found every structure here, with a cutoff of 330 eV, coarse grids and a held total spin. Energies are single points at those structures, with a free spin and the program's search for lower electronic states, in r²SCAN, r²SCAN+rVV10 and PBEsol at 570 eV, and in HSE06 and DD-PBE0 at 510 eV. (The cutoffs are smooth, and the program's warnings quote their upper ends, 10% higher.) Another method may prefer another site, spin or path than r²SCAN's. DD-PBE0 is PBE0 with 1/ε∞ of exact exchange, here 0.51. A full shell with a wide gap was tested for a magnetic state only in r²SCAN. There is no spin–orbit coupling, and no thermal or zero-point term. A cell's highest filled and lowest empty Kohn–Sham levels are given where they lie at the guest, shifted for its images, which can put them outside the gap.", "cells": "The film is modelled by 5 periodic cells, with no surface, which were chosen from 12 for a low energy and a wide gap. Each was built from chosen groups, with no dangling bond, by Wooten, Winer and Weaire's bond switching on our own rough springs, at a chosen 1.8 g/cm³, so its chemistry is assumed, and a deposited film has more defects. The learned potential PET-MAD-S 1.6 then relaxed each, with or without a brief anneal, and kept whichever of 60 or more local disturbances lowered it, and r²SCAN+rVV10 relaxed it to zero stress. This record uses 2 of them.", "check_against_measurements": "We found no measured energy of solution or charge level to check these against. Ten ions' bonds in silica, two silicate glasses and As₂Se₃ were a mean of 3.7% from those in X-ray absorption, and mostly too long, which missed our mark of 3%. The measured ions have compensating charges nearby, which these lack, and six are in a glass of another composition.", "known_errors": "Cells scatter by a median 0.14 eV, and in 10 trials another seed's first search moved the stablest energy by a mean of 0.15 eV (each about 6% of a typical one), and at worst by 0.65 eV. In cells four times as large, 9 energies at charge +1 moved by a mean of 0.02 eV (about 1%), 16 at +2 by 0.10 eV (2%), and 10 at higher charges by 0.25 eV (5%), and at worst by 0.53 eV. About a tenth of charged sites have a potential that is centred away from the guest, and can be further off. VASP's r²SCAN, at the same structures, differed from 21 energies of solution by a mean of 0.04 eV (1.5%). A search twice as hard found a site over 0.1 eV lower for 16 of 81 charges, and ended that much higher for 3. Real films have rarer and deeper sites, and other defects, than a few small cells do, and their density may differ.", "film_alone": {"atoms_in_a_cell": {"Si": 36, "O": 72}, "density_g_per_cm3": 1.97, "r²SCAN_permittivity_at_Γ_as_a_median_of_three_cells": {"static": 3.31, "optical": 1.98}, "gap_at_Γ_eV": {"r²SCAN": 6.48, "r²SCAN+rVV10": 6.36, "PBEsol": 5.73, "HSE06": 7.53, "DD-PBE0": 10.99}}, "definitions": "An energy of solution is that of moving one atom from its own crystal (hcp Re, relaxed in each semilocal method on a dense mesh), or from the vacuum, to the lowest site found in a cell. Any electrons go to or from the middle of that method's gap. A real contact sets another Fermi level, and each eV higher adds the charge × 1 eV, so a negative energy needn't mean that the metal dissolves. A charge is the whole cell's, and needn't be the guest's oxidation state. Its images are corrected by Kumagai and Oba's scheme. Charges from 0 to +2 were tried. A learned potential relaxed over 100 starts in a cell, in its voids and its bonds, and at each charge r²SCAN relaxed the lowest few and some others. The guest replaces no atom, so a slow reaction with the film could end lower. A charge has values only if r²SCAN leaves no loose electron, hole or spin in the film in at least half of the cells, though the film's own bonds may take up or give a pair of electrons. A level under 0 or over the gap lies in a band. Two of the film's atoms count as bonded up to 0.33 Å over their covalent radii's sum, unless both are Si, Ge, B or P and they share two or more N, O or C neighbours. A bond is listed as broken or made only if their distance also changes by over 0.5 Å, and a metal's contacts with metals, Si or Ge aren't listed.", "stablest_charge_at_mid-gap": {"r²SCAN": "0", "r²SCAN+rVV10": "0", "PBEsol": "0", "HSE06": "+1", "DD-PBE0": "+1"}, "its_mean_energy_of_solution_eV": {"from_its_crystal": {"r²SCAN": 5.99, "r²SCAN+rVV10": 6.1, "PBEsol": 6.61}, "from_the_free_atom": {"r²SCAN": -1.51, "r²SCAN+rVV10": -1.86, "PBEsol": -2.18, "HSE06": -0.93, "DD-PBE0": -0.99}}, "references'_moments_μB": {"the_free_atom": 5.0}, "mean_charge_levels_over_the_valence_edge_eV": {"r²SCAN": {"+2/+1": 1.44, "+1/0": 2.93}, "r²SCAN+rVV10": {"+2/+1": 1.45, "+1/0": 2.95}, "PBEsol": {"+2/+1": 0.81, "+1/0": 2.43}, "HSE06": {"+2/+1": 2.42, "+1/0": 3.82}, "DD-PBE0": {"+2/+1": 5.04, "+1/0": 6.19}}, "methods_agree_on": {"the_stablest_charge": false, "the_sign_from_its_crystal": true, "the_sign_from_the_free_atom": true}, "by_charge": {"0": {"mean_from_its_crystal_eV": {"r²SCAN": 5.99, "r²SCAN+rVV10": 6.1, "PBEsol": 6.61}, "mean_from_the_free_atom_eV": {"r²SCAN": -1.51, "r²SCAN+rVV10": -1.86, "PBEsol": -2.18, "HSE06": -0.88, "DD-PBE0": -0.29}, "r²SCAN_lowest_sites": {"cell 1": {"from_its_crystal_eV": 5.9, "film's_bonds_changed": {"broken": {"Si–O": 2}, "made": {"Si–Si": 1}}, "neighbours_Å": "O 1.92, O 1.96, Si 2.44, Si 2.45", "guest's_Bader_charge_e": 0.54, "cell's_moment_μB": 3.0, "guest's_Hirshfeld_moment_μB": 2.4, "highest_filled_level": {"over_the_film's_valence_edge_eV": 2.48, "share_on_the_guest": 0.58}, "lowest_empty_level": {"over_the_film's_valence_edge_eV": 4.11, "share_on_the_guest": 0.74}, "atoms_within_3.6_Å_of_the_guest_xyz": "O -1.35 0.99 -0.93; O 1.88 -0.55 0.06; Si 0.20 -0.41 2.40; Si -1.73 -1.34 1.10; Si 3.07 0.43 0.54; O -1.16 -1.28 2.67; O -1.57 -2.79 0.36; O 2.44 1.53 1.59; Si -2.43 2.16 -0.62; O 1.48 -1.38 2.68; O 0.51 0.89 3.32; O -2.23 2.61 0.92; O -3.26 -0.86 1.25"}, "cell 2": {"from_its_crystal_eV": 6.08, "film's_bonds_changed": {"broken": {"Si–O": 1}}, "neighbours_Å": "O 1.91, O 2.26, Si 2.32", "guest's_Bader_charge_e": 0.34, "cell's_moment_μB": 3.0, "guest's_Hirshfeld_moment_μB": 2.51, "highest_filled_level": {"over_the_film's_valence_edge_eV": 3.88, "share_on_the_guest": 0.78}, "lowest_empty_level": {"over_the_film's_valence_edge_eV": 5.33, "share_on_the_guest": 0.65}, "atoms_within_3.6_Å_of_the_guest_xyz": "O -0.52 -1.06 -1.50; O 0.76 1.41 1.59; Si 2.21 -0.72 -0.06; O 0.35 -2.78 1.30; O 0.43 2.02 -2.42; O 2.90 -0.22 1.36; O -0.11 3.27 -0.01; Si 2.43 1.23 1.83; O -2.62 1.85 0.70; Si 0.14 -1.70 -2.81; O 3.08 -0.06 -1.27; Si 0.10 2.95 1.56; Si -0.56 2.99 -1.57; O 2.51 -2.33 -0.09; O -2.03 2.35 -1.75"}}}, "+1": {"mean_from_its_crystal_eV": {"r²SCAN": 6.3, "r²SCAN+rVV10": 6.33, "PBEsol": 7.04}, "mean_from_the_free_atom_eV": {"r²SCAN": -1.2, "r²SCAN+rVV10": -1.63, "PBEsol": -1.74, "HSE06": -0.93, "DD-PBE0": -0.99}, "r²SCAN_lowest_sites": {"cell 1": {"from_its_crystal_eV": 6.59, "charge_correction_in_that_eV": 0.45, "film's_bonds_changed": {"broken": {"Si–O": 1}}, "neighbours_Å": "O 1.86, O 2.19, O 2.39, Si 2.50", "guest's_Bader_charge_e": 1.03, "cell's_moment_μB": 4.0, "guest's_Hirshfeld_moment_μB": 3.33, "highest_filled_level": {"over_the_film's_valence_edge_eV": 0.69, "share_on_the_guest": 0.59}, "lowest_empty_level": {"over_the_film's_valence_edge_eV": 2.81, "share_on_the_guest": 0.79}, "atoms_within_3.6_Å_of_the_guest_xyz": "O -1.60 0.65 -0.70; O 2.01 -0.78 0.41; O -1.54 -1.58 0.92; Si 1.03 2.24 0.40; Si 2.97 0.37 -0.38; Si 2.03 -1.29 2.02; O 0.69 -2.18 2.17; O 2.49 0.43 -1.92; O 2.63 1.78 0.36; Si -2.20 2.16 -0.88; Si -0.70 -2.82 1.63; O 0.75 3.23 -0.86; O 1.95 0.04 2.87; O 0.65 2.96 1.79"}, "cell 2": {"from_its_crystal_eV": 6.0, "charge_correction_in_that_eV": 0.43, "film's_bonds_changed": {"broken": {"Si–O": 1}}, "neighbours_Å": "O 1.88, O 2.21, Si 2.44", "guest's_Bader_charge_e": 0.79, "cell's_moment_μB": 4.0, "guest's_Hirshfeld_moment_μB": 3.41, "highest_filled_level": {"over_the_film's_valence_edge_eV": 0.71, "share_on_the_guest": 0.63}, "lowest_empty_level": {"over_the_film's_valence_edge_eV": 2.79, "share_on_the_guest": 0.81}, "atoms_within_3.6_Å_of_the_guest_xyz": "O -0.49 -1.07 -1.47; O 0.80 1.42 1.50; Si 2.33 -0.72 -0.06; O 0.44 -2.60 1.32; O 0.44 2.04 -2.42; O 2.90 -0.20 1.37; O 2.96 0.10 -1.28; O -0.14 3.24 -0.06; O -2.62 1.83 0.70; Si 0.13 -1.70 -2.84; Si 2.47 1.27 1.84; Si 0.10 2.97 1.52; O 2.55 -2.31 -0.14; Si -0.59 3.01 -1.62; O -2.02 2.26 -1.75"}}}, "+2": {"mean_from_its_crystal_eV": {"r²SCAN": 8.1, "r²SCAN+rVV10": 8.05, "PBEsol": 9.1}, "mean_from_the_free_atom_eV": {"r²SCAN": 0.6, "r²SCAN+rVV10": 0.09, "PBEsol": 0.31, "HSE06": 0.41, "DD-PBE0": -0.53}, "r²SCAN_lowest_sites": {"cell 1": {"from_its_crystal_eV": 8.2, "charge_correction_in_that_eV": 1.7, "film's_bonds_changed": "none", "neighbours_Å": "O 2.06, O 2.07, O 2.61", "guest's_Bader_charge_e": 1.43, "cell's_moment_μB": 5.0, "guest's_Hirshfeld_moment_μB": 4.33, "highest_filled_level": {"over_the_film's_valence_edge_eV": -1.08, "share_on_the_guest": 0.62}, "lowest_empty_level": {"over_the_film's_valence_edge_eV": 1.65, "share_on_the_guest": 0.82}, "atoms_within_3.6_Å_of_the_guest_xyz": "O -1.24 1.64 0.11; O 0.84 -1.86 0.35; O 1.55 0.36 -2.07; O -2.80 -0.36 -0.23; O 0.92 2.60 1.17; O -1.59 -2.58 -0.30; O -1.92 -1.42 2.05; Si -2.91 1.18 0.22; Si 2.51 -1.80 0.80; Si -0.12 -3.21 -0.14; Si -2.64 -1.74 0.61; Si -0.63 3.02 0.96; O 3.11 -0.80 -0.31; O -0.75 0.27 -3.36; Si 3.13 0.29 -1.53"}, "cell 2": {"from_its_crystal_eV": 8.0, "charge_correction_in_that_eV": 1.68, "film's_bonds_changed": "none", "neighbours_Å": "O 2.07, O 2.09, O 2.74", "guest's_Bader_charge_e": 1.45, "cell's_moment_μB": 5.0, "guest's_Hirshfeld_moment_μB": 4.42, "highest_filled_level": {"over_the_film's_valence_edge_eV": -1.56, "share_on_the_guest": 0.61}, "lowest_empty_level": {"over_the_film's_valence_edge_eV": 1.49, "share_on_the_guest": 0.83}, "atoms_within_3.6_Å_of_the_guest_xyz": "O -0.41 -1.55 1.32; O 0.04 1.77 -1.10; O 2.41 -1.12 -0.68; O 1.54 2.19 0.82; Si 0.53 3.04 -0.07; O -1.44 -2.56 -0.98; Si -1.51 -2.69 0.64; O -0.19 0.41 -3.20; Si 0.07 1.95 -2.82; Si -0.10 -1.58 3.06; O -1.71 1.92 2.33; O -0.76 -0.21 3.51"}}}}, "doubts": ["The cells are too small for a higher charge, which may be stabler.", "Some of these results are doubtful; see the notes after them."], "notes_on_the_results": {"doubts": ["No lower charge than the stablest was tried."]}, "run_times": ["the guest's starting places, by geometry alone, 2 runs: 8 to 10 s each on 4 vCPUs (AMD EPYC 9755).", "relaxations with a learned potential, and not DFT, 12 runs (109 atoms): 5 to 22 s each on one shared H100.", "relaxations at each charge, in r²SCAN at the searches' cutoff, in our DFT code, 2 runs (109 atoms): 231 to 240 s each on one H100.", "single points in r²SCAN, then r²SCAN+rVV10, then PBEsol, with the search for lower states, in our DFT code, 8 runs (108 to 109 atoms): 68 to 531 s each on 8 vCPUs (AMD EPYC, AMD EPYC 9755, Intel Xeon).", "single points in HSE06, then DD-PBE0, with the search for lower states, in our DFT code, 2 runs (108 atoms): 13 to 14 s each on one H200.", "relaxations at each charge, in r²SCAN at the searches' cutoff, in our DFT code, 2 runs (109 atoms): 1,058 to 1,108 s each on 4 vCPUs (AMD EPYC 9755).", "single points in HSE06, then DD-PBE0, with the search for lower states, in our DFT code, 6 runs (109 atoms): 29 to 64 s each on one H100.", "relaxations of the film with the guest taken out, in r²SCAN at the searches' cutoff, in our DFT code, 2 runs (108 atoms): 236 to 352 s each on 4 vCPUs (AMD EPYC 9755).", "the free atom in r²SCAN, in our DFT code (1 atoms): 25 s on 8 vCPUs (AMD EPYC).", "the free atom in r²SCAN+rVV10, in our DFT code (1 atoms): 38 s on 8 vCPUs (AMD EPYC).", "the free atom in PBEsol, in our DFT code (1 atoms): 18 s on 8 vCPUs (AMD EPYC).", "the free atom in HSE06, in our DFT code (1 atoms): 29 s on 8 vCPUs (AMD EPYC).", "the free atom in DD-PBE0, in our DFT code (1 atoms): 61 s on 8 vCPUs (AMD EPYC 9755).", "the guest's own crystal, relaxed in r²SCAN, in our DFT code (2 atoms): 18 s on 8 vCPUs (AMD EPYC).", "the guest's own crystal, relaxed in r²SCAN+rVV10, in our DFT code (2 atoms): 19 s on 8 vCPUs (AMD EPYC).", "the guest's own crystal, relaxed in PBEsol, in our DFT code (2 atoms): 13 s on 8 vCPUs (AMD EPYC)."]}